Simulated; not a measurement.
{"formula": "Li2AlF5", "space_group": "Cmcm", "property": "refractive index and optical absorption", "method": {"name": "r²SCAN by independent particles, moved to HSE06's gap, without excitons, local fields, phonons or spin–orbit coupling", "program": "dft", "known_error": "In our tests on 54 crystals with direct gaps over 1.2 eV, it missed the refractive index measured below the gap by 3% on average, while Abbe numbers were about a quarter too high, and absorption near the edge was often only half the measured."}, "notes": ["The onsets rest on HSE06's gap, which is too narrow in such halides, and leave out excitons, which lower a real edge and so take back part of that error. In our tests on five, that gap lay from 1.5 eV under the measured edge of absorption to 0.3 above it.", "The remaining notes are on the crystal's structure and ground state.", "The gap of a halide in r²SCAN is typically 25 to 35% too narrow, by our tests."], "values": {"refractive_index_at_long_wavelengths": 1.34, "electronic_permittivity": 1.79, "refractive_index_at_589_nm": 1.34, "birefringence_at_long_wavelengths": 0.003, "birefringence_at_589_nm": 0.003, "abbe_number": 140, "onset_of_direct_absorption_at_1_per_μm_eV": 10.43, "onset_above_band_gap_eV": 0.39, "onset_of_direct_absorption_at_10_per_μm_eV": 10.86, "direct_absorption_at_589_nm_per_μm": 0, "efficiency_of_an_ideal_solar_cell_0.5_μm_thick_by_direct_absorption_percent": 0.0}, "structure": {"cell": {"a": 3.602, "b": 9.882, "c": 9.649}, "sites": [["Li", "8f", 0, 0.1214, 0.0661], ["Al", "4c", 0, 0.8132, 0.25], ["F", "4c", 0, 0.2984, 0.25], ["F", "8f", 0, 0.0606, 0.6195], ["F", "8f", 0, 0.3133, 0.6129]], "relaxed_in": "r²SCAN", "starting_structure": "a calculated one from the Alexandria database"}, "ground_state": {"method": "r²SCAN", "program": "dft", "energy_above_hull_meV_per_atom": 19, "magnetic_order": "none"}, "notes_on_the_results": {"notes": ["Every transition is moved up by 1.45 eV, which makes the least direct gap 10.03 eV, as in HSE06. That is also its band gap.", "The transition across r²SCAN's least direct gap, at Γ, is weak: its Kane energy 2|p|²/m is 0.13 eV, as a mean over polarisations (0.00 along a, 0.00 along b and 0.39 along c). The first transition at that point whose mean Kane energy is 1 eV or more lies 0.37 eV higher.", "Direct absorption that is under 1 per μm, but can still matter in a thick piece, begins at the least direct gap of 10.03 eV.", "Some polarisation reaches 1 per μm at 10.40 eV, and at 10.64 eV all of them do, a spread of 0.24 eV. By axis, it is first reached at 10.64 eV along a, 10.40 eV along b and 10.50 eV along c.", "Up to 17 eV, the mean ε₂, smoothed by 0.1 eV, has peaks of 0.95 at 14.5 eV and 1.1 at 16.0 eV."]}, "run_times": {"this_property": ["HSE06 single point with band energies (16 atoms, 30 k-points, bands at 5 k-points): 10 s on 16 vCPUs (AMD EPYC).", "r²SCAN single point with independent-particle optics (16 atoms, 96 k-points, 96 bands, k·p interpolation between the k-points): 58 s on 4 vCPUs (AMD EPYC).", "r²SCAN single point with independent-particle optics (16 atoms, 96 k-points, 1 k-point for the optics, 37 empty bands): 17 s on 4 vCPUs (AMD EPYC).", "Together these used 7.7 vCPU-minutes."]}}